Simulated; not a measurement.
{"series": "H₂ splitting across the bonds of borosilicate glass with four B to 15 Si", "what_changes": "the bond", "about": "These values are gathered from the members' own records, and the series may have further members that aren't given here. A pair of members is compared in the methods that have both. The methods disagree on it if two put it in opposite orders, each by more than any stated margin, and it's otherwise too close to tell if one is within that margin. Signs are counted likewise. A percentage is null where the mean size is within the margin. Agreement between methods doesn't show that they're right.", "quantities": [{"quantity": "the lowest top over the free gas, in eV", "methods_and_checks": ["Plane-wave PAW DFT in VASP 6.6.1, at Γ, in periodic amorphous cells with no surface, which a learned potential quenched or annealed and DFT relaxed. The learned potential PET-MAD searched the bonds, and r²SCAN+rVV10 repeated a few. The other methods are single points at its structures. A molecule H–Y splits across a bond M–X, to give M–Y and X–H. It reacts, with no second one to help it, and energies have no zero-point term. A top is a path's highest saddle, and its barrier counts from the lowest minimum found before it, inside the film. A lowest value is among the few bonds that DFT repeated, and a typical one is a mean over about three near the potential's median. Energies over the free gas include the strain of making room in a cell of fixed volume, which a surface would spare, and which can outweigh the bonds' own energies in a dense film or for a large molecule. At a metal, Y usually ends among several cations, of which M is only one and needn't be the nearest, so a film's different bonds can give much the same products. In a silicate X may have no second Si, so that the reaction there cuts no bridge between two Si. These reactions missed our thin check against measurements: the lowest energies of reaction were about 1.1 eV (530%) too low, the measured ones lay between our lowest and typical ones, and one of three orders was wrong. In small molecules all four functionals put such tops about 0.2 eV (15%) under CCSD(T)'s, so their agreement doesn't bound the error. A typical value is also unsure by about 0.2 eV (11 to 27%), from the choice of bonds. In films with a metal, a harder search moved values by up to 0.4 eV (about half their size), and a large molecule's typical ones by far more."], "members": [{"member": "B–O", "r²SCAN+rVV10": 1.79, "r²SCAN": 1.87, "rev-vdW-DF2": 1.76, "PBE0-D3(BJ)": 1.74}, {"member": "Si–O", "r²SCAN+rVV10": 2.11, "r²SCAN": 2.2, "rev-vdW-DF2": 2.1, "PBE0-D3(BJ)": 2.08}], "agreement": {"margin": 0.1, "all methods": {"on_each_member's_sign": {"agree": 2, "disagree": 0}, "on_each_pair's_order": {"agree": 1, "disagree": 0}}, "r²SCAN against r²SCAN+rVV10": {"on_each_member's_sign": {"agree": 2, "disagree": 0}, "on_each_pair's_order": {"agree": 1, "disagree": 0}, "mean_difference": 0.085, "mean_absolute_difference_as_percent_of_the_mean_size": 4.4, "mean_absolute_difference_in_changes_between_members_as_percent_of_their_mean_size": 3.1}, "rev-vdW-DF2 against r²SCAN+rVV10": {"on_each_member's_sign": {"agree": 2, "disagree": 0}, "on_each_pair's_order": {"agree": 1, "disagree": 0}, "mean_difference": -0.02, "mean_absolute_difference_as_percent_of_the_mean_size": 1.0, "mean_absolute_difference_in_changes_between_members_as_percent_of_their_mean_size": 6.3}, "PBE0-D3(BJ) against r²SCAN+rVV10": {"on_each_member's_sign": {"agree": 2, "disagree": 0}, "on_each_pair's_order": {"agree": 1, "disagree": 0}, "mean_difference": -0.04, "mean_absolute_difference_as_percent_of_the_mean_size": 2.1, "mean_absolute_difference_in_changes_between_members_as_percent_of_their_mean_size": 6.3}}}, {"quantity": "the barrier at the bond with the lowest top, in eV", "methods_and_checks": ["Plane-wave PAW DFT in VASP 6.6.1, at Γ, in periodic amorphous cells with no surface, which a learned potential quenched or annealed and DFT relaxed. The learned potential PET-MAD searched the bonds, and r²SCAN+rVV10 repeated a few. The other methods are single points at its structures. A molecule H–Y splits across a bond M–X, to give M–Y and X–H. It reacts, with no second one to help it, and energies have no zero-point term. A top is a path's highest saddle, and its barrier counts from the lowest minimum found before it, inside the film. A lowest value is among the few bonds that DFT repeated, and a typical one is a mean over about three near the potential's median. Energies over the free gas include the strain of making room in a cell of fixed volume, which a surface would spare, and which can outweigh the bonds' own energies in a dense film or for a large molecule. At a metal, Y usually ends among several cations, of which M is only one and needn't be the nearest, so a film's different bonds can give much the same products. In a silicate X may have no second Si, so that the reaction there cuts no bridge between two Si. These reactions missed our thin check against measurements: the lowest energies of reaction were about 1.1 eV (530%) too low, the measured ones lay between our lowest and typical ones, and one of three orders was wrong. In small molecules all four functionals put such tops about 0.2 eV (15%) under CCSD(T)'s, so their agreement doesn't bound the error. A typical value is also unsure by about 0.2 eV (11 to 27%), from the choice of bonds. In films with a metal, a harder search moved values by up to 0.4 eV (about half their size), and a large molecule's typical ones by far more."], "members": [{"member": "B–O", "r²SCAN+rVV10": 1.86, "r²SCAN": 1.86, "rev-vdW-DF2": 1.8, "PBE0-D3(BJ)": 1.82}, {"member": "Si–O", "r²SCAN+rVV10": 2.04, "r²SCAN": 2.03, "rev-vdW-DF2": 1.99, "PBE0-D3(BJ)": 2.02}], "agreement": {"margin": 0.1, "all methods": {"on_each_member's_sign": {"agree": 2, "disagree": 0}, "on_each_pair's_order": {"agree": 1, "disagree": 0}}, "r²SCAN against r²SCAN+rVV10": {"on_each_member's_sign": {"agree": 2, "disagree": 0}, "on_each_pair's_order": {"agree": 1, "disagree": 0}, "mean_difference": -0.005, "mean_absolute_difference_as_percent_of_the_mean_size": 0.3, "mean_absolute_difference_in_changes_between_members_as_percent_of_their_mean_size": 5.6}, "rev-vdW-DF2 against r²SCAN+rVV10": {"on_each_member's_sign": {"agree": 2, "disagree": 0}, "on_each_pair's_order": {"agree": 1, "disagree": 0}, "mean_difference": -0.055, "mean_absolute_difference_as_percent_of_the_mean_size": 2.8, "mean_absolute_difference_in_changes_between_members_as_percent_of_their_mean_size": 5.6}, "PBE0-D3(BJ) against r²SCAN+rVV10": {"on_each_member's_sign": {"agree": 2, "disagree": 0}, "on_each_pair's_order": {"agree": 1, "disagree": 0}, "mean_difference": -0.03, "mean_absolute_difference_as_percent_of_the_mean_size": 1.5, "mean_absolute_difference_in_changes_between_members_as_percent_of_their_mean_size": 11.1}}}, {"quantity": "the lowest energy of reaction, in eV", "methods_and_checks": ["Plane-wave PAW DFT in VASP 6.6.1, at Γ, in periodic amorphous cells with no surface, which a learned potential quenched or annealed and DFT relaxed. The learned potential PET-MAD searched the bonds, and r²SCAN+rVV10 repeated a few. The other methods are single points at its structures. A molecule H–Y splits across a bond M–X, to give M–Y and X–H. It reacts, with no second one to help it, and energies have no zero-point term. A top is a path's highest saddle, and its barrier counts from the lowest minimum found before it, inside the film. A lowest value is among the few bonds that DFT repeated, and a typical one is a mean over about three near the potential's median. Energies over the free gas include the strain of making room in a cell of fixed volume, which a surface would spare, and which can outweigh the bonds' own energies in a dense film or for a large molecule. At a metal, Y usually ends among several cations, of which M is only one and needn't be the nearest, so a film's different bonds can give much the same products. In a silicate X may have no second Si, so that the reaction there cuts no bridge between two Si. These reactions missed our thin check against measurements: the lowest energies of reaction were about 1.1 eV (530%) too low, the measured ones lay between our lowest and typical ones, and one of three orders was wrong. In small molecules all four functionals put such tops about 0.2 eV (15%) under CCSD(T)'s, so their agreement doesn't bound the error. A typical value is also unsure by about 0.2 eV (11 to 27%), from the choice of bonds. In films with a metal, a harder search moved values by up to 0.4 eV (about half their size), and a large molecule's typical ones by far more."], "members": [{"member": "B–O", "r²SCAN+rVV10": 0.36, "r²SCAN": 0.44, "rev-vdW-DF2": 0.36, "PBE0-D3(BJ)": 0.31}, {"member": "Si–O", "r²SCAN+rVV10": 0.51, "r²SCAN": 0.59, "rev-vdW-DF2": 0.58, "PBE0-D3(BJ)": 0.4}], "agreement": {"margin": 0.1, "all methods": {"on_each_member's_sign": {"agree": 2, "disagree": 0}, "on_each_pair's_order": {"agree": 0, "disagree": 0, "too_close_to_tell": 1}}, "r²SCAN against r²SCAN+rVV10": {"on_each_member's_sign": {"agree": 2, "disagree": 0}, "on_each_pair's_order": {"agree": 1, "disagree": 0}, "mean_difference": 0.08, "mean_absolute_difference_as_percent_of_the_mean_size": 18.4, "mean_absolute_difference_in_changes_between_members_as_percent_of_their_mean_size": 0.0}, "rev-vdW-DF2 against r²SCAN+rVV10": {"on_each_member's_sign": {"agree": 2, "disagree": 0}, "on_each_pair's_order": {"agree": 1, "disagree": 0}, "mean_difference": 0.035, "mean_absolute_difference_as_percent_of_the_mean_size": 8.0, "mean_absolute_difference_in_changes_between_members_as_percent_of_their_mean_size": 46.7}, "PBE0-D3(BJ) against r²SCAN+rVV10": {"on_each_member's_sign": {"agree": 2, "disagree": 0}, "on_each_pair's_order": {"agree": 0, "disagree": 0, "too_close_to_tell": 1}, "mean_difference": -0.08, "mean_absolute_difference_as_percent_of_the_mean_size": 18.4, "mean_absolute_difference_in_changes_between_members_as_percent_of_their_mean_size": 40.0}}}, {"quantity": "a typical top over the free gas, in eV", "methods_and_checks": ["Plane-wave PAW DFT in VASP 6.6.1, at Γ, in periodic amorphous cells with no surface, which a learned potential quenched or annealed and DFT relaxed. The learned potential PET-MAD searched the bonds, and r²SCAN+rVV10 repeated a few. The other methods are single points at its structures. A molecule H–Y splits across a bond M–X, to give M–Y and X–H. It reacts, with no second one to help it, and energies have no zero-point term. A top is a path's highest saddle, and its barrier counts from the lowest minimum found before it, inside the film. A lowest value is among the few bonds that DFT repeated, and a typical one is a mean over about three near the potential's median. Energies over the free gas include the strain of making room in a cell of fixed volume, which a surface would spare, and which can outweigh the bonds' own energies in a dense film or for a large molecule. At a metal, Y usually ends among several cations, of which M is only one and needn't be the nearest, so a film's different bonds can give much the same products. In a silicate X may have no second Si, so that the reaction there cuts no bridge between two Si. These reactions missed our thin check against measurements: the lowest energies of reaction were about 1.1 eV (530%) too low, the measured ones lay between our lowest and typical ones, and one of three orders was wrong. In small molecules all four functionals put such tops about 0.2 eV (15%) under CCSD(T)'s, so their agreement doesn't bound the error. A typical value is also unsure by about 0.2 eV (11 to 27%), from the choice of bonds. In films with a metal, a harder search moved values by up to 0.4 eV (about half their size), and a large molecule's typical ones by far more."], "members": [{"member": "B–O", "note": "It's over 3 bonds. M and X stay bonded at 2 of them.", "r²SCAN+rVV10": 2.05, "r²SCAN": 2.14, "rev-vdW-DF2": 2.02, "PBE0-D3(BJ)": 2.0}, {"member": "Si–O", "note": "It's over 3 bonds.", "r²SCAN+rVV10": 2.65, "r²SCAN": 2.75, "rev-vdW-DF2": 2.59, "PBE0-D3(BJ)": 2.62}], "agreement": {"margin": 0.1, "all methods": {"on_each_member's_sign": {"agree": 2, "disagree": 0}, "on_each_pair's_order": {"agree": 1, "disagree": 0}}, "r²SCAN against r²SCAN+rVV10": {"on_each_member's_sign": {"agree": 2, "disagree": 0}, "on_each_pair's_order": {"agree": 1, "disagree": 0}, "mean_difference": 0.095, "mean_absolute_difference_as_percent_of_the_mean_size": 4.0, "mean_absolute_difference_in_changes_between_members_as_percent_of_their_mean_size": 1.7}, "rev-vdW-DF2 against r²SCAN+rVV10": {"on_each_member's_sign": {"agree": 2, "disagree": 0}, "on_each_pair's_order": {"agree": 1, "disagree": 0}, "mean_difference": -0.045, "mean_absolute_difference_as_percent_of_the_mean_size": 1.9, "mean_absolute_difference_in_changes_between_members_as_percent_of_their_mean_size": 5.0}, "PBE0-D3(BJ) against r²SCAN+rVV10": {"on_each_member's_sign": {"agree": 2, "disagree": 0}, "on_each_pair's_order": {"agree": 1, "disagree": 0}, "mean_difference": -0.04, "mean_absolute_difference_as_percent_of_the_mean_size": 1.7, "mean_absolute_difference_in_changes_between_members_as_percent_of_their_mean_size": 3.3}}}, {"quantity": "a typical barrier, in eV", "methods_and_checks": ["Plane-wave PAW DFT in VASP 6.6.1, at Γ, in periodic amorphous cells with no surface, which a learned potential quenched or annealed and DFT relaxed. The learned potential PET-MAD searched the bonds, and r²SCAN+rVV10 repeated a few. The other methods are single points at its structures. A molecule H–Y splits across a bond M–X, to give M–Y and X–H. It reacts, with no second one to help it, and energies have no zero-point term. A top is a path's highest saddle, and its barrier counts from the lowest minimum found before it, inside the film. A lowest value is among the few bonds that DFT repeated, and a typical one is a mean over about three near the potential's median. Energies over the free gas include the strain of making room in a cell of fixed volume, which a surface would spare, and which can outweigh the bonds' own energies in a dense film or for a large molecule. At a metal, Y usually ends among several cations, of which M is only one and needn't be the nearest, so a film's different bonds can give much the same products. In a silicate X may have no second Si, so that the reaction there cuts no bridge between two Si. These reactions missed our thin check against measurements: the lowest energies of reaction were about 1.1 eV (530%) too low, the measured ones lay between our lowest and typical ones, and one of three orders was wrong. In small molecules all four functionals put such tops about 0.2 eV (15%) under CCSD(T)'s, so their agreement doesn't bound the error. A typical value is also unsure by about 0.2 eV (11 to 27%), from the choice of bonds. In films with a metal, a harder search moved values by up to 0.4 eV (about half their size), and a large molecule's typical ones by far more."], "members": [{"member": "B–O", "note": "It's over 3 bonds. M and X stay bonded at 2 of them.", "r²SCAN+rVV10": 1.94, "r²SCAN": 1.95, "rev-vdW-DF2": 1.92, "PBE0-D3(BJ)": 1.9}, {"member": "Si–O", "note": "It's over 3 bonds.", "r²SCAN+rVV10": 2.68, "r²SCAN": 2.7, "rev-vdW-DF2": 2.59, "PBE0-D3(BJ)": 2.66}], "agreement": {"margin": 0.1, "all methods": {"on_each_member's_sign": {"agree": 2, "disagree": 0}, "on_each_pair's_order": {"agree": 1, "disagree": 0}}, "r²SCAN against r²SCAN+rVV10": {"on_each_member's_sign": {"agree": 2, "disagree": 0}, "on_each_pair's_order": {"agree": 1, "disagree": 0}, "mean_difference": 0.015, "mean_absolute_difference_as_percent_of_the_mean_size": 0.6, "mean_absolute_difference_in_changes_between_members_as_percent_of_their_mean_size": 1.4}, "rev-vdW-DF2 against r²SCAN+rVV10": {"on_each_member's_sign": {"agree": 2, "disagree": 0}, "on_each_pair's_order": {"agree": 1, "disagree": 0}, "mean_difference": -0.055, "mean_absolute_difference_as_percent_of_the_mean_size": 2.4, "mean_absolute_difference_in_changes_between_members_as_percent_of_their_mean_size": 9.5}, "PBE0-D3(BJ) against r²SCAN+rVV10": {"on_each_member's_sign": {"agree": 2, "disagree": 0}, "on_each_pair's_order": {"agree": 1, "disagree": 0}, "mean_difference": -0.03, "mean_absolute_difference_as_percent_of_the_mean_size": 1.3, "mean_absolute_difference_in_changes_between_members_as_percent_of_their_mean_size": 2.7}}}, {"quantity": "a typical energy of reaction, in eV", "methods_and_checks": ["Plane-wave PAW DFT in VASP 6.6.1, at Γ, in periodic amorphous cells with no surface, which a learned potential quenched or annealed and DFT relaxed. The learned potential PET-MAD searched the bonds, and r²SCAN+rVV10 repeated a few. The other methods are single points at its structures. A molecule H–Y splits across a bond M–X, to give M–Y and X–H. It reacts, with no second one to help it, and energies have no zero-point term. A top is a path's highest saddle, and its barrier counts from the lowest minimum found before it, inside the film. A lowest value is among the few bonds that DFT repeated, and a typical one is a mean over about three near the potential's median. Energies over the free gas include the strain of making room in a cell of fixed volume, which a surface would spare, and which can outweigh the bonds' own energies in a dense film or for a large molecule. At a metal, Y usually ends among several cations, of which M is only one and needn't be the nearest, so a film's different bonds can give much the same products. In a silicate X may have no second Si, so that the reaction there cuts no bridge between two Si. These reactions missed our thin check against measurements: the lowest energies of reaction were about 1.1 eV (530%) too low, the measured ones lay between our lowest and typical ones, and one of three orders was wrong. In small molecules all four functionals put such tops about 0.2 eV (15%) under CCSD(T)'s, so their agreement doesn't bound the error. A typical value is also unsure by about 0.2 eV (11 to 27%), from the choice of bonds. In films with a metal, a harder search moved values by up to 0.4 eV (about half their size), and a large molecule's typical ones by far more."], "members": [{"member": "B–O", "note": "It's over 3 bonds. M and X stay bonded at 2 of them.", "r²SCAN+rVV10": 0.95, "r²SCAN": 1.05, "rev-vdW-DF2": 0.93, "PBE0-D3(BJ)": 0.89}, {"member": "Si–O", "note": "It's over 3 bonds.", "r²SCAN+rVV10": 1.39, "r²SCAN": 1.48, "rev-vdW-DF2": 1.36, "PBE0-D3(BJ)": 1.3}], "agreement": {"margin": 0.1, "all methods": {"on_each_member's_sign": {"agree": 2, "disagree": 0}, "on_each_pair's_order": {"agree": 1, "disagree": 0}}, "r²SCAN against r²SCAN+rVV10": {"on_each_member's_sign": {"agree": 2, "disagree": 0}, "on_each_pair's_order": {"agree": 1, "disagree": 0}, "mean_difference": 0.095, "mean_absolute_difference_as_percent_of_the_mean_size": 8.1, "mean_absolute_difference_in_changes_between_members_as_percent_of_their_mean_size": 2.3}, "rev-vdW-DF2 against r²SCAN+rVV10": {"on_each_member's_sign": {"agree": 2, "disagree": 0}, "on_each_pair's_order": {"agree": 1, "disagree": 0}, "mean_difference": -0.025, "mean_absolute_difference_as_percent_of_the_mean_size": 2.1, "mean_absolute_difference_in_changes_between_members_as_percent_of_their_mean_size": 2.3}, "PBE0-D3(BJ) against r²SCAN+rVV10": {"on_each_member's_sign": {"agree": 2, "disagree": 0}, "on_each_pair's_order": {"agree": 1, "disagree": 0}, "mean_difference": -0.075, "mean_absolute_difference_as_percent_of_the_mean_size": 6.4, "mean_absolute_difference_in_changes_between_members_as_percent_of_their_mean_size": 6.8}}}]}